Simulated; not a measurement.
{"formula": "CdV2O6", "space_group": "Pbcn", "property": "orbital make-up of the electronic states", "method": {"name": "r²SCAN, with Löwdin's projections of the states", "program": "our DFT code", "known_error": "In our tests on 61 crystals, our DFT code and VASP agreed within 0.05 eV on a centre and 1 point on a share nine times in ten, but another choice of orbitals often changes a share by 10 to 60% of itself, and typically moves a centre by 0.1 eV, or by 0.3 for an early metal's d and 0.7 for a metal's p."}, "notes": ["Our DFT code projects the states on free atoms' orbitals, made orthogonal by Löwdin's method, and our own script averages over energy, so counts and shares are approximate.", "A shell's centre is the mean energy of the middle 80% of its filled states, over all its element's atoms, and its marks are the means around their 10% and 90% points. Its count includes its share of the bonds, so a formally empty shell has one too.", "What a shell has below the lowest energy that is counted, as in the 2s bands of N, O and F, is left out, so its count can be short.", "In our tests against measurement (in arXiv:1505.05245 and arXiv:2007.11150), r²SCAN put the d states of Zn and Cd 1.6 to 3.2 eV too high.", "Energies are from the valence-band top, and states are counted down to −12 eV, or −17 for Cd 4d. A shell may have gaps between its marks, so its centre is a mean and needn't be a level. Weight in a distant band can pull a mark far out, and the centre too.", "The shares of the highest filled and the lowest empty state are means over any states that are degenerate with them. Those within 0.3 eV can differ, since a flatter band nearby can outweigh that state.", "The rest of the states lies in shells that aren't named, such as most elements' outer s, or in no orbital, as between the atoms. Most metals' empty p shells aren't projected on, so their neighbours' counts and shares take in part of that weight.", "The remaining notes are on the crystal's structure and ground state.", "The measured crystal that matches it was made under high pressure, and may be only metastable at normal pressure.", "A real form can lie above another if it is made at high pressure or temperature. DFT can also misrank two forms, as r²SCAN puts rutile above anatase, and hcp Co above bcc.", "In our tests on thirteen oxides of pentavalent V, the gap in r²SCAN was from 13% narrower than the measured one to 30% wider, and more often wider."], "values": {"filled_shells": {"Cd 4d": {"electrons_per_atom": 9.9, "centre_eV": -6.15, "lower_mark_eV": -6.5, "upper_mark_eV": -4.0}, "V 3d": {"electrons_per_atom": 2.9, "centre_eV": -3.21, "lower_mark_eV": -4.8, "upper_mark_eV": -1.2}, "O 2p": {"electrons_per_atom": 4.8, "centre_eV": -2.31, "lower_mark_eV": -4.7, "upper_mark_eV": -0.4}}, "shares_within_0.3_eV_of_the_valence_band_top_percent": {"O 2p": 93, "V 3d": 3, "Cd 4d": 2, "the rest": 1}, "shares_within_0.3_eV_of_the_conduction_band_bottom_percent": {"V 3d": 76, "O 2p": 18, "the rest": 5}, "shares_of_the_highest_filled_state_percent": {"O 2p": 97, "V 3d": 2, "the rest": 1}, "shares_of_the_lowest_empty_state_percent": {"V 3d": 81, "O 2p": 15, "the rest": 5}}, "structure": {"cell": {"a": 14.141, "b": 5.76, "c": 4.891}, "sites": [["Cd", "4c", 0, 0.2184, 0.25], ["V", "8d", 0.1667, 0.3123, 0.7282], ["O", "8d", 0.0904, 0.117, 0.616], ["O", "8d", 0.1055, 0.4227, 0.017], ["O", "8d", 0.2467, 0.3484, 0.3974]], "relaxed_in": "r²SCAN", "starting_structure": "a measured one from the Crystallography Open Database"}, "ground_state": {"method": "r²SCAN", "program": "our DFT code", "energy_above_hull_meV_per_atom": 22, "magnetic_order": "none"}, "notes_on_the_results": {"notes": ["The remaining notes are on the crystal's structure and ground state.", "The crystal lies 22 meV per atom above another structure of this formula, one from the Materials Project in space group C2/m."]}, "run_times": {"this_property": ["Our DFT code, r²SCAN single point with density of states (36 atoms, 75 k-points, 480-point k-mesh for the density of states): 1.7 min on 16 vCPUs (Intel Xeon)."]}}